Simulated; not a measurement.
{"formula": "Sc4TiAl3", "space_group": "P4/mmm", "property": "plasma frequency and Fermi velocity", "method": {"name": "r²SCAN", "program": "The DFT code and BoltzTraP2 26.3.1", "known_error": "In our tests on 28 metals, its plasma frequencies missed the measured ones by 13% in the median and were mostly too high, most of all in the magnets Fe and FeSn, at 1.7 and 2.6 times the measured."}, "notes": ["BoltzTraP2 interpolated the bands from 135 irreducible k-points. The sums over the Fermi surface are at 300 K, without spin–orbit coupling. The plasma frequency is Drude's, unscreened. All electrons are taken to have one mean free path λ, which isn't calculated. Correlations that make electrons heavier are left out.", "These are the figures of the magnetic order that is given, and can change much with that order.", "The remaining notes are on the crystal's structure and ground state.", "r²SCAN can give a metal moments that are too large, or that the real one lacks, and can choose the wrong order."], "structure": {"cell": {"a": 4.816, "c": 6.843}, "sites": [["Sc", "4i", 0, 0.5, 0.2529], ["Ti", "1a", 0, 0, 0], ["Al", "1b", 0, 0, 0.5], ["Al", "1c", 0.5, 0.5, 0], ["Al", "1d", 0.5, 0.5, 0.5]], "relaxed_in": "r²SCAN", "starting_structure": "a calculated one from the Alexandria database"}, "values": {"plasma_frequency_eV": 2.82, "rms_fermi_velocity_1e5_m_per_s": 3.68, "resistivity_times_mean_free_path_1e-16_ohm_m2": 24.2, "spin_polarisation_of_current_percent": -13}, "ground_state": {"method": "r²SCAN", "program": "dft", "energy_above_hull_meV_per_atom": 9, "magnetic_order": "ferromagnetic"}, "notes_on_the_results": {"notes": ["The resistivity times λ is 23.2 × 10⁻¹⁶ Ω m² in the ab plane and 26.6 along c, with a harmonic mean of 24.2.", "The mean plasma frequency is 1.86 eV for the majority spin and 2.12 eV for the minority spin, which add in squares. In these sums the two spins have 0.24 and 0.21 states per eV and atom, with root-mean-square velocities of 3.34 and 4.02 × 10⁵ m/s. With one relaxation time, the current's spin polarisation is 13%, in favour of the minority spin."]}, "run_times": {"this_property": ["r²SCAN single point with band energies, 3 runs (8 atoms, 576 k-points, spin-polarised): from 12 s (bands at 60 k-points) to 26 s (bands at 320 k-points) on 16 vCPUs (AMD EPYC), summing to 52 s.", "BoltzTraP2, band interpolation and Boltzmann transport, 2 runs (8 atoms, 9 bands): 4 s (60 irreducible k-points) and 5 s (135 irreducible k-points) on 4 vCPUs (AMD EPYC).", "Together these used 14 vCPU-minutes."]}}